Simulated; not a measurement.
{"formula": "BaPb(CO3)2", "space_group": "C2/c", "property": "band gap", "method": {"name": "HSE06, without phonons or spin–orbit coupling, but for the values that name the coupling", "program": "dft", "known_error": "In our tests on 56 compounds of Tl, Pb or Bi, HSE06 without spin–orbit coupling missed the measured gap by 0.5 eV on average, and was usually too wide."}, "notes": ["HSE06's band edges were sought on its k-mesh, at points where the ground state's bands lie at or near their edges, and where its own levels pointed to a narrower gap. So a place that symmetry doesn't fix is usually taken from those bands, and is only rough.", "The change that spin–orbit coupling makes to the gap is from HSE06 made self-consistent with it.", "In our tests on 16 gaps under 4 eV, HSE06 with the coupling was 0.2 eV narrower than measured on average, and it can be 1 eV narrower in an ionic crystal.", "Coordinates of k are in the reciprocal axes of the conventional cell."], "structure": {"cell": {"a": 8.807, "b": 10.279, "c": 7.196, "beta": 112.89}, "sites": [["Ba", "4e", 0, 0.1462, 0.25], ["Pb", "4e", 0, 0.5982, 0.25], ["C", "8f", 0.2448, 0.3838, 0.2857], ["O", "8f", 0.1024, 0.3852, 0.1367], ["O", "8f", 0.1774, 0.2236, 0.6565], ["O", "8f", 0.1979, 0.0096, 0.6174]], "relaxed_in": "r²SCAN", "starting_structure": "a calculated one from the Alexandria database"}, "values": {"band_gap_eV": 5.9, "gap_type": "indirect", "valence_top_at": "near k = (0.67, 0, −0.33)", "conduction_bottom_at": "zone-boundary point k = (0.5, 0.5, 0)", "least_direct_gap_eV": 6.0, "least_direct_gap_at": "near k = (0.58, 0.27, −0.21)", "band_gap_with_spin_orbit_eV": 5.34, "least_direct_gap_with_spin_orbit_eV": 5.42}, "ground_state": {"method": "r²SCAN", "program": "dft", "energy_above_hull_meV_per_atom": 22, "band_gap_eV": 4.81, "band_gap_with_spin_orbit_eV": 4.27, "magnetic_order": "none"}, "run_times": {"this_property": ["HSE06 single point with band energies, 2 runs (20 atoms): 19 s (12 k-points, bands at 2 k-points) and 37 s (3×3×3 k-mesh, bands at 8 k-points) on 16 vCPUs (Intel Xeon).", "HSE06+SOC single point with band energies (20 atoms, 12 k-points, bands at 2 k-points): 44 s on 16 vCPUs (AMD EPYC).", "Together these used 27 vCPU-minutes."]}}